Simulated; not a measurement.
{"material": "amorphous C₃₇N₂₈Si₂₄H₁₁ at 2.268 g/cm³", "family": "covalent amorphous films", "design": {"base": "C", "second": "Si", "second_percent": 24, "third": "N", "third_percent": 28, "fourth": "H", "fourth_percent": 11, "packing": 76}, "nominal_atomic_percent": {"C": 37.0, "H": 11.0, "N": 28.0, "Si": 24.0}, "method": "One cell of this glass, which learned potentials quenched from the melt and DFT then relaxed. One cell's values scatter about the glass's. Springs hindered gas molecules from forming while it was hot, and where there is Si they also hinder any O from bonding to C or H. The density is an input. So fast a quench leaves far more dangling bonds than a real film has, and the composition may really crystallise or unmix. VASP then calculated the cells in r²SCAN+rVV10 at one k-point, without spin. A cell counts as relaxed if no force is over 0.15 eV/Å. A learned potential proposes how the ions follow a strain or a field, and directions in which it slides are pinned. That can leave one cell's modulus a fifth too high. The moduli are Voigt's averages, an upper bound. Neighbours are counted within 0.4 Å of the sum of their covalent radii but not across four-membered rings, and their means are over the atoms other than hydrogen. The mean bond length averages each kind of bond's median, and leaves out bonds to hydrogen. The formation energy is from the elements' crystals and molecules, whose runs had their own cutoff and k-meshes, with no correction. The electrons' responses are plain r²SCAN's. The spectrum is of independent electrons on a finer mesh, with the empty bands raised by HSE06's shift. The index is at 633 nm, from ε∞ in a finite field, with that spectrum's dispersion. A defect's absorption can pull a cell's index below √ε∞.", "check_against_measurements": {"summary": "Against measurements on deposited films, at their measured densities, this method's mean error, and its root-mean-square error in a change, were: Young's modulus 15% high and 31% (9 cases, and 4 with no value); index 31% high and 76% (10 cases, and 7 with no value); dielectric constant κ 4% low and 23% (13 cases, and 1 with no value). Over amorphous materials of all sorts, they were 1% high and 2% for 50 bond lengths, and 1% high and 13% for 53 coordination numbers. The index did no better than predicting no change. No formation energy or thermal conductivity was compared.", "properties": {"Young's modulus": {"bar": "missed, with an error in a change of 31%, against a bar of 22% and 143% for predicting no change", "least_change_taken_as_resolved": "37%"}, "dielectric constant κ": {"bar": "missed, with an error in a change of 23%, against a bar of 15% and 40% for predicting no change", "least_change_taken_as_resolved": "27%"}, "mean bond length": {"bar": "missed, with an error in a change of 2.7% among films, against a bar of 2% and 22% for predicting no change", "least_change_taken_as_resolved": "4%"}, "mean coordination number": {"bar": "missed, with an error in a change of 13% (15% among films), against a bar of 10% and 69% for predicting no change", "least_change_taken_as_resolved": "17%"}}, "failed": {"refractive index": "an error in a change of 76%, against a bar of 3.5% and 18% for predicting no change"}}, "atoms_in_the_cell": {"C": 40, "H": 12, "N": 30, "Si": 26}, "density_g_per_cm3": 2.268, "youngs_modulus_gpa": 161.434, "mean_coordination": 3.271, "mean_bond_length_angstrom": 1.671, "formation_energy_ev_per_atom": -0.217, "pressure_gpa": -4.812, "bulk_modulus_gpa": 99.717, "shear_modulus_gpa": 65.614, "failures": [], "structure_from_the_learned_potential": {"cubic_cell_side_angstrom": 10.635, "positions_angstrom": {"C": [[0.185, 4.917, 3.179], [7.7, 10.138, 1.518], [3.292, 5.728, 4.914], [8.488, 8.969, 1.947], [7.211, 2.054, 7.959], [6.189, 1.977, 6.772], [6.159, 3.226, 5.821], [2.089, 4.611, 1.146], [0.383, 9.187, 1.473], [0.895, 8.771, 9.778], [9.619, 0.145, 2.813], [9.75, 1.912, 8.479], [1.243, 8.184, 7.435], [0.528, 10.455, 8.037], [1.527, 3.503, 1.703], [8.298, 0.578, 2.21], [1.158, 8.113, 1.811], [1.916, 7.274, 0.804], [8.04, 7.794, 2.437], [9.841, 9.561, 2.275], [6.422, 0.658, 5.942], [10.436, 0.254, 10.291], [6.521, 10.148, 0.58], [10.293, 4.988, 4.486], [0.388, 9.684, 0.116], [1.482, 10.044, 5.851], [0.845, 6.039, 2.625], [10.183, 4.964, 5.704], [8.476, 1.666, 7.679], [4.095, 6.584, 5.285], [0.288, 3.719, 2.447], [1.474, 8.651, 6.144], [10.479, 0.658, 8.964], [0.83, 9.13, 8.384], [6.445, 9.722, 9.905], [6.417, 4.538, 6.152], [1.048, 0.306, 6.824], [1.479, 7.554, 10.044], [1.355, 5.876, 1.219], [0.813, 7.348, 2.961]], "H": [[8.779, 5.571, 9.045], [0.429, 5.774, 0.617], [8.806, 7.156, 2.881], [1.757, 7.955, 5.369], [8.698, 1.279, 6.686], [2.636, 4.936, 4.622], [7.299, 9.182, 9.491], [10.258, 2.849, 5.047], [9.961, 0.896, 0.381], [8.543, 8.891, 4.967], [0.312, 7.759, 3.825], [9.515, 2.463, 9.381]], "N": [[0.39, 2.187, 4.979], [1.06, 5.039, 8.276], [1.988, 1.01, 3.183], [3.319, 5.942, 8.13], [10.53, 2.827, 7.599], [4.332, 3.405, 2.033], [6.018, 5.646, 3.379], [3.486, 1.036, 0.757], [8.755, 5.332, 8.058], [7.22, 3.544, 2.281], [5.01, 8.003, 1.898], [4.457, 5.879, 0.224], [8.35, 2.897, 0.197], [5.672, 2.881, 4.512], [6.411, 4.159, 9.955], [7.078, 7.02, 6.033], [3.486, 3.427, 9.665], [4.051, 0.661, 8.499], [10.048, 2.643, 2.57], [4.158, 8.255, 9.656], [5.83, 8.673, 4.501], [3.461, 9.182, 4.156], [7.068, 6.01, 0.782], [5.637, 1.822, 10.53], [2.714, 2.855, 7.103], [6.11, 6.473, 8.534], [4.609, 8.622, 7.24], [5.167, 0.37, 2.914], [6.943, 10.229, 6.436], [3.855, 0.935, 5.412]], "Si": [[5.326, 1.153, 4.469], [4.899, 9.225, 3.163], [4.037, 1.783, 9.887], [4.811, 9.667, 8.778], [4.523, 7.175, 8.288], [7.206, 5.769, 7.314], [6.442, 6.881, 2.173], [3.899, 7.486, 0.585], [4.055, 1.628, 6.999], [7.406, 4.304, 0.743], [1.73, 6.642, 8.41], [2.636, 0.018, 4.52], [5.72, 3.886, 3.045], [2.69, 4.224, 8.272], [8.451, 2.365, 1.871], [6.94, 2.571, 9.725], [7.203, 8.719, 5.527], [5.216, 0.733, 1.171], [1.082, 2.131, 6.57], [10.224, 4.55, 7.491], [3.775, 4.341, 0.587], [4.39, 8.443, 5.507], [0.248, 1.398, 3.45], [6.066, 5.954, 5.067], [5.992, 5.752, 10.067], [2.792, 2.066, 2.003]]}}, "structure_relaxed_by_dft": {"cubic_cell_side_angstrom": 10.635, "positions_angstrom": {"C": [[0.165, 4.913, 3.166], [7.7, 10.15, 1.512], [3.271, 5.726, 4.917], [8.535, 8.979, 1.88], [7.213, 2.059, 7.959], [6.18, 1.984, 6.787], [6.165, 3.21, 5.84], [2.112, 4.607, 1.18], [0.445, 9.215, 1.481], [0.885, 8.773, 9.776], [9.628, 0.135, 2.815], [9.74, 1.93, 8.492], [1.209, 8.184, 7.43], [0.488, 10.461, 8.03], [1.523, 3.497, 1.707], [8.282, 0.572, 2.232], [1.162, 8.106, 1.809], [1.923, 7.255, 0.801], [8.083, 7.798, 2.365], [9.876, 9.558, 2.257], [6.414, 0.644, 5.95], [10.473, 0.291, 10.302], [6.52, 10.147, 0.578], [10.307, 4.98, 4.485], [0.438, 9.715, 0.124], [1.446, 10.028, 5.839], [0.845, 6.028, 2.625], [10.159, 4.981, 5.705], [8.481, 1.673, 7.669], [4.111, 6.554, 5.284], [0.27, 3.712, 2.423], [1.433, 8.632, 6.133], [10.482, 0.69, 8.975], [0.796, 9.137, 8.382], [6.457, 9.71, 9.91], [6.456, 4.524, 6.16], [1.0, 0.296, 6.809], [1.448, 7.54, 10.039], [1.361, 5.862, 1.224], [0.785, 7.351, 2.948]], "H": [[8.84, 5.694, 9.046], [0.443, 5.743, 0.593], [8.845, 7.137, 2.79], [1.715, 7.929, 5.356], [8.725, 1.29, 6.678], [2.611, 4.934, 4.62], [7.316, 9.178, 9.486], [10.294, 2.92, 5.01], [10.023, 0.947, 0.398], [8.58, 8.91, 4.955], [0.264, 7.774, 3.8], [9.503, 2.49, 9.387]], "N": [[0.381, 2.203, 4.98], [1.056, 5.044, 8.26], [1.994, 1.015, 3.212], [3.308, 5.944, 8.134], [10.495, 2.847, 7.584], [4.334, 3.397, 2.065], [6.039, 5.667, 3.375], [3.477, 1.041, 0.766], [8.765, 5.37, 8.083], [7.228, 3.562, 2.309], [5.022, 8.011, 1.893], [4.463, 5.879, 0.221], [8.309, 2.873, 0.218], [5.684, 2.878, 4.531], [6.405, 4.153, 9.954], [7.092, 7.017, 6.047], [3.48, 3.432, 9.666], [4.045, 0.654, 8.501], [10.037, 2.633, 2.574], [4.168, 8.256, 9.657], [5.856, 8.63, 4.489], [3.487, 9.176, 4.182], [7.061, 6.005, 0.784], [5.626, 1.805, 10.523], [2.698, 2.85, 7.12], [6.105, 6.476, 8.537], [4.611, 8.607, 7.232], [5.15, 0.36, 2.917], [6.935, 10.213, 6.433], [3.838, 0.939, 5.42]], "Si": [[5.308, 1.145, 4.476], [4.911, 9.217, 3.169], [4.017, 1.783, 9.893], [4.818, 9.658, 8.775], [4.512, 7.17, 8.296], [7.214, 5.774, 7.345], [6.453, 6.904, 2.156], [3.882, 7.48, 0.59], [4.03, 1.63, 7.007], [7.39, 4.295, 0.75], [1.707, 6.651, 8.437], [2.625, 0.001, 4.535], [5.725, 3.884, 3.06], [2.675, 4.235, 8.274], [8.44, 2.367, 1.891], [6.935, 2.561, 9.727], [7.232, 8.71, 5.514], [5.209, 0.727, 1.17], [1.061, 2.134, 6.574], [10.216, 4.566, 7.494], [3.788, 4.342, 0.594], [4.409, 8.413, 5.501], [0.242, 1.386, 3.468], [6.127, 5.938, 5.059], [5.992, 5.745, 10.066], [2.764, 2.053, 2.01]]}}, "run_times": ["melt and quenches on learned NEPs in LAMMPS, and an anneal on PET-MAD-S 1.6, 6 runs (106 to 108 atoms): 4,382 to 4,613 s each on 4 vCPUs (AMD EPYC).", "r²SCAN+rVV10 relaxation in VASP, 6 runs (106 to 108 atoms): 289 to 1,333 s each on 16 vCPUs (AMD EPYC, Intel Xeon).", "r²SCAN response to a field in VASP, 2 runs (108 atoms): 1,064 to 1,365 s each on 16 vCPUs (Intel Xeon).", "r²SCAN response to a field in VASP (again, by damped steps, as the Born charges had missed their sum rule) (108 atoms): 3,178 s on 16 vCPUs (Intel Xeon).", "r²SCAN+rVV10 force constants in VASP, 2 runs (108 atoms): 407 to 552 s each on 16 vCPUs (Intel Xeon).", "r²SCAN+rVV10 elastic constants in VASP, 6 runs (106 to 108 atoms): 615 to 847 s each on 16 vCPUs (AMD EPYC, Intel Xeon).", "HSE06 levels in VASP, 4 runs (108 atoms): 68 to 674 s each on 16 vCPUs (AMD EPYC, Intel Xeon).", "r²SCAN optical spectrum in VASP, 4 runs (108 atoms): 445 to 608 s each on 16 vCPUs (AMD EPYC, Intel Xeon).", "r²SCAN response to a field in VASP, with no result, 2 runs: 58 to 65 s each on 16 vCPUs (AMD EPYC, Intel Xeon)."]}